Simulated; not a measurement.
{"formula": "Ca3Ga2Cl8", "space_group": "C2/m", "property": "electric field gradients and quadrupole couplings", "method": {"name": "r²SCAN+rVV10", "program": "dft", "known_error": "In our tests on 74 crystals, 83 quadrupole couplings of various elements lay typically 10% from the measured ones, and within 25% four times in five, though small ones can be far off."}, "notes": ["The gradients are for atoms at rest. Vzz is the tensor's principal value of largest size. A coupling is the size of eQVzz/h, for the isotope's tabulated quadrupole moment Q (Stone, IAEA, INDC(NDS)-0833, 2021). A site's number counts its element's sites in the structure's order.", "The remaining notes are on the crystal's structure and ground state.", "The gap of a halide in r²SCAN+rVV10 is typically 25 to 35% too narrow, by our tests."], "caution": "Some of these results are doubtful; see the notes after them.", "structure": {"cell": {"a": 14.646, "b": 8.025, "c": 6.927, "beta": 108.92}, "sites": [["Ca", "2a", 0, 0, 0], ["Ca", "4h", 0, 0.2579, 0.5], ["Ga", "4i", 0.2828, 0, 0.8502], ["Cl", "4i", 0.1043, 0, 0.4065], ["Cl", "4i", 0.3862, 0, 0.5669], ["Cl", "8j", 0.1089, 0.2386, 0.9016]], "relaxed_in": "r²SCAN+rVV10", "starting_structure": "a calculated one from the Alexandria database"}, "values": {"sites": {"Ca1": {"Vzz_1e21_V_per_m2": 0.86, "asymmetry": 0.37, "isotope": "43Ca", "quadrupole_coupling_size_MHz": 0.849, "highest_NQR_line_MHz": 0.179}, "Ca2": {"Vzz_1e21_V_per_m2": 0.51, "asymmetry": 0.47, "isotope": "43Ca", "quadrupole_coupling_size_MHz": 0.499, "highest_NQR_line_MHz": 0.105}, "Ga": {"Vzz_1e21_V_per_m2": -0.58, "asymmetry": 0.03, "isotope": "69Ga", "quadrupole_coupling_size_MHz": 2.4, "highest_NQR_line_MHz": 1.2}, "Cl1": {"Vzz_1e21_V_per_m2": -1.28, "asymmetry": 0.24, "Vzz_axis": "at 83° to its shortest bond (to Ca)", "isotope": "35Cl", "quadrupole_coupling_size_MHz": 2.52, "highest_NQR_line_MHz": 1.27}, "Cl2": {"Vzz_1e21_V_per_m2": -4.2, "asymmetry": 0.85, "Vzz_axis": "at 77° to its shortest bond (to Ca)", "isotope": "35Cl", "quadrupole_coupling_size_MHz": 8.29, "highest_NQR_line_MHz": 4.62}, "Cl3": {"Vzz_1e21_V_per_m2": 3.27, "asymmetry": 0.89, "Vzz_axis": "towards a neighbouring Ga", "isotope": "35Cl", "quadrupole_coupling_size_MHz": 6.47, "highest_NQR_line_MHz": 3.64}}}, "ground_state": {"method": "r²SCAN+rVV10", "program": "dft", "energy_above_hull_meV_per_atom": 101, "magnetic_order": "none"}, "notes_on_the_results": {"notes": ["By Löwdin's projections, Cl1's p orbital along the axis of Vzz holds 1.86 electrons, and the two across it 1.83 each on average; Cl2's p orbital along the axis of Vzz holds 1.90 electrons, and the two across it 1.81 each on average; Cl3's p orbital along the axis of Vzz holds 1.78 electrons, and the two across it 1.86 each on average. These counts move charge from anions to cations, so they compare only between sites with like neighbours, and to about 0.03 electron. In our tests an imbalance of under 0.2 electron followed the gradient poorly.", "Where the asymmetry is near 1, Vzz's sign and axis say little."]}, "run_times": {"this_property": ["r²SCAN+rVV10 single point with electric field gradients (13 atoms, 120 k-points): 16 s on 16 vCPUs (Intel Xeon).", "r²SCAN+rVV10 single point (13 atoms, 120 k-points): 14 s on 16 vCPUs (Intel Xeon).", "Together these used 8.0 vCPU-minutes."]}}